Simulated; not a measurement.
{"formula": "MgHfZn11", "space_group": "C2/m", "property": "plasma frequency and Fermi velocity", "method": {"name": "r²SCAN", "program": "The DFT code and BoltzTraP2 26.3.1", "known_error": "In our tests on 28 metals, its plasma frequencies missed the measured ones by 13% in the median and were mostly too high, most of all in the magnets Fe and FeSn, at 1.7 and 2.6 times the measured."}, "notes": ["BoltzTraP2 interpolated the bands from 318 irreducible k-points. The sums over the Fermi surface are at 300 K, without spin–orbit coupling. The plasma frequency is Drude's, unscreened. All electrons are taken to have one mean free path λ, which isn't calculated. Correlations that make electrons heavier are left out."], "values": {"plasma_frequency_eV": 4.93, "rms_fermi_velocity_1e5_m_per_s": 7.87, "resistivity_times_mean_free_path_1e-16_ohm_m2": 17.6, "lowest_plasma_frequency_eV": 4.51, "highest_plasma_frequency_eV": 5.47, "resistivity_times_mean_free_path_along_best_axis_1e-16_ohm_m2": 14.6, "resistivity_times_mean_free_path_along_worst_axis_1e-16_ohm_m2": 20.2}, "structure": {"cell": {"a": 5.257, "b": 12.021, "c": 6.683, "beta": 112.84}, "sites": [["Mg", "2a", 0, 0, 0], ["Hf", "2c", 0, 0, 0.5], ["Zn", "2b", 0, 0.5, 0], ["Zn", "4f", 0.25, 0.25, 0.5], ["Zn", "8j", 0.0992, 0.3936, 0.708], ["Zn", "8j", 0.1853, 0.1788, 0.8461]], "relaxed_in": "r²SCAN", "starting_structure": "a calculated one from the Alexandria database"}, "ground_state": {"method": "r²SCAN", "program": "dft", "energy_above_hull_meV_per_atom": 68, "magnetic_order": "none"}, "notes_on_the_results": {"notes": ["The plasma frequency is 5.47 eV at 5° from a, 4.77 at 5° from the normal to the ab plane and 4.51 along b, with a root mean square of 4.93. On their own k-mesh, these sums have 0.23 states per eV and atom at the Fermi level.", "The resistivity times λ is 14.6 × 10⁻¹⁶ Ω m² at 3° from a, 18.9 at 3° from the normal to the ab plane and 20.2 along b, with a harmonic mean of 17.6."]}, "run_times": {"this_property": ["r²SCAN single point with band energies, 3 runs (13 atoms, 240 k-points): from 14 s (bands at 124 k-points) to 32 s (bands at 320 k-points) on 16 vCPUs (AMD EPYC), summing to 63 s.", "BoltzTraP2, band interpolation and Boltzmann transport, 2 runs (13 atoms, 4 bands): 8 s (318 irreducible k-points) and 9 s (124 irreducible k-points) on 4 vCPUs (AMD EPYC).", "Together these used 18 vCPU-minutes."]}}